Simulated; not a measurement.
{"formula": "Cs2NaAcCl6", "space_group": "P2_1/c", "property": "orbital make-up of the electronic states", "method": {"name": "r²SCAN+rVV10, with Löwdin's projections of the states", "program": "our DFT code", "known_error": "In our tests on 61 crystals, our DFT code and VASP agreed within 0.05 eV on a centre and 1 point on a share nine times in ten, but another choice of orbitals often changes a share by 10 to 60% of itself, and typically moves a centre by 0.1 eV, or by 0.3 for an early metal's d and 0.7 for a metal's p."}, "notes": ["Our DFT code projects the states on free atoms' orbitals, made orthogonal by Löwdin's method, and our own script averages over energy, so counts and shares are approximate.", "A shell's centre is the mean energy of the middle 80% of its filled states, over all its element's atoms, and its marks are the means around their 10% and 90% points. Its count includes its share of the bonds, so a formally empty shell has one too.", "Energies are from the valence-band top, and states are counted down to −12 eV, or −17 for Cs 5p, Ac 6d and Cl 3p. A shell may have gaps between its marks, so its centre is a mean and needn't be a level. Weight in a distant band can pull a mark far out, and the centre too.", "The shares of the highest filled and the lowest empty state are means over any states that are degenerate with them. Those within 0.3 eV can differ, since a flatter band nearby can outweigh that state.", "The empty d shell of Cs isn't projected on, so the other atoms' shares take in part of that weight.", "The d shell of Ac is wide enough to take in part of the neighbours' states, so its weight in the filled states can be too high.", "The f shell of Ac is empty in the free atom, so its count is mixed in from other states, and its weight in the filled states depends much on the projection.", "These states are calculated without spin–orbit coupling, which would split Cs 5p.", "The remaining notes are on the crystal's structure and ground state.", "The gap of a halide in r²SCAN+rVV10 is typically 25 to 35% too narrow, by our tests."], "caution": "Some of these results are doubtful; see the notes after them.", "values": {"filled_shells": {"Cs 5p": {"electrons_per_atom": 6.0, "centre_eV": -5.71, "lower_mark_eV": -5.8, "upper_mark_eV": -5.7}, "Ac 6d": {"electrons_per_atom": 1.6, "centre_eV": null, "lower_mark_eV": null, "upper_mark_eV": -0.7}, "Ac 5f": {"electrons_per_atom": 0.5, "centre_eV": -0.72, "lower_mark_eV": -6.6, "upper_mark_eV": -0.2}, "Cl 3p": {"electrons_per_atom": 5.6, "centre_eV": -0.66, "lower_mark_eV": -1.5, "upper_mark_eV": -0.1}}, "shares_within_0.3_eV_of_the_valence_band_top_percent": {"Cl 3p": 96, "Ac 5f": 2, "the rest": 2}, "shares_within_0.3_eV_of_the_conduction_band_bottom_percent": {"Ac 6d": 27, "Cl 3p": 4, "the rest": 69}, "shares_of_the_highest_filled_state_percent": {"Cl 3p": 99, "the rest": 1}, "shares_of_the_lowest_empty_state_percent": {"Ac 6d": 1, "the rest": 99}}, "structure": {"cell": {"a": 7.762, "b": 7.809, "c": 13.485, "beta": 124.79}, "sites": [["Cs", "4e", 0.241, 0.0379, 0.7492], ["Na", "2a", 0, 0, 0], ["Ac", "2d", 0.5, 0, 0.5], ["Cl", "4e", 0.177, 0.2163, 0.4709], ["Cl", "4e", 0.2564, 0.7062, 0.4722], ["Cl", "4e", 0.3004, 0.0052, 0.2448]], "relaxed_in": "r²SCAN+rVV10", "starting_structure": "a calculated one from the Alexandria database"}, "ground_state": {"method": "r²SCAN+rVV10", "program": "our DFT code", "energy_above_hull_meV_per_atom": 41, "magnetic_order": "none"}, "notes_on_the_results": {"notes": ["Part of Ac 6d lies far down, among the s bands, which pull its lower mark down to −12.9 eV, and can pull its centre too, which comes out at −3.50 eV, so neither is given as a value.", "The highest energy at which Cs 5p holds most of the states is −5.63 eV, and the next band begins 3.60 eV above that.", "The rest of the states lies in shells that aren't named, such as most elements' outer s, or in no orbital, as between the atoms. At the conduction-band bottom it is so large that the named shells are a poor description. Most metals' empty p shells aren't projected on, so their neighbours' counts and shares take in part of that weight."]}, "run_times": {"this_property": ["Our DFT code, r²SCAN+rVV10 single point with density of states (20 atoms, 48 k-points, 245-point k-mesh for the density of states): 36 s on 16 vCPUs (AMD EPYC)."]}}